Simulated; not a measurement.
{"title": "Cl* + H* → HCl(g), at neighbouring atoms of two dimers in one row (Ge–Cl and Ge–H) on Si(001)-2×1", "sort": "recombinative desorption", "process": "epitaxy on Si from the vapour, or its doping, pretreatment or contamination", "equation": "Cl* + H* → HCl(g)", "surface": "Si(001)-2×1: rows of dimers, eight to a cell. It is clean but for the reacting site. The site is neighbouring atoms of two dimers in one row (Ge and Ge), of which the first bears Cl and the second H. In the equation, * marks a group on the surface.", "series": [{"series": "recombinative desorption, as the reaction changes (crystal: Si; face: (001)-2×1; cover of the other sites: none; site: neighbouring atoms of two dimers in one row; site's atoms: Ge and Ge)", "what_changes": "the reaction", "here": "Cl* + H* → HCl(g), at neighbouring atoms of two dimers in one row (Ge–Cl and Ge–H)"}, {"series": "recombinative desorption, as the site's atoms change (reaction: Cl* + H* → HCl(g); crystal: Si; face: (001)-2×1; cover of the other sites: none; site: neighbouring atoms of two dimers in one row)", "what_changes": "the site's atoms", "here": "at neighbouring atoms of two dimers in one row (Ge–Cl and Ge–H)"}, {"series": "recombinative desorption, as the site changes (reaction: Cl* + H* → HCl(g); crystal: Si; face: (001)-2×1; cover of the other sites: none; site's atoms: Ge and Ge)", "what_changes": "the site", "here": "at neighbouring atoms of two dimers in one row (Ge–Cl and Ge–H)"}, {"series": "recombinative desorption, as the crystal changes (reaction: Cl* + H* → HCl(g); face: (001)-2×1; cover of the other sites: none; strain: that of growth on Si; at neighbouring atoms of two dimers in one row (Ge–Cl and Ge–H))", "what_changes": "the crystal", "here": "Si"}, {"series": "recombinative desorption, as the cover of the other sites changes (reaction: Cl* + H* → HCl(g); crystal: Si; face: (001)-2×1; at neighbouring atoms of two dimers in one row (Ge–Cl and Ge–H))", "what_changes": "the cover of the other sites", "here": "none"}], "method": {"slab": "The slab has 7 atomic layers, and was built at the bulk's r²SCAN+rVV10 lattice constants. Its lowest two layers are held, as is the underside's ending of H. The top's reconstruction and cover were chosen, and weren't tested against others. For this record DFT relaxed all but the 64 held atoms of the slab's 146 (Ge₂Si₁₁₀H₃₃Cl), in a periodic cell of 15.37 by 15.37 Å at 90° (2.36 nm²) that is 25 Å high.", "dft": "Plane-wave PAW DFT in our DFT code, with a cutoff of 510 eV (around which the plane waves fade out), the single k-point (0.25, 0.25), Gaussian smearing of 0.02 eV and a dipole correction. Each gas is one molecule in a box, at the same cutoff. Structures were converged on r²SCAN+rVV10's own forces, to 0.03 eV/Å unless a doubt says otherwise, by our optimiser, in which a learned potential only chooses the next point. Each energy is then a single point with a search for lower electronic states, magnetic ones included. The values in HSE06-D3(BJ), rev-vdW-DF2 and RPBE are such single points on r²SCAN+rVV10's structures, and not those methods' own minima or saddles. RPBE has no dispersion term, so can put a state that dispersion binds, as it does a large adsorbed molecule, far too high.", "search": "Paths were searched with the potential PET-MAD (PET-MAD-S 1.6, learned from r²SCAN without spin), with D3(BJ) added. From 1 choice of reacting atoms it relaxed 97 poses with the bonds half made, tried to climb from 3 of them to saddles, and drove the bonds from 10 other starts, and found 12 paths, repeats included. 2 of the lowest paths were then tried in DFT. The record gives one that runs downhill from the gas if there is one, and otherwise the lowest, preferring those without side reactions. Each saddle has a negative curvature in DFT, and was followed down on both sides. A lower path, or another reaction altogether, may exist.", "zero_point_terms": "They are harmonic, from the vibrations of 9 atoms at and around the reacting bonds, with all the others held. Each is for r²SCAN+rVV10's own states, and needn't suit a method whose value is between others."}, "known_errors": ["This sort of step missed our check against measurements. Against 6 measured barriers to the desorption of H₂ from Si, Ge and diamond, and of HCl and HBr from Ge, with zero-point terms added and the lowest of our mechanisms for each, r²SCAN+rVV10 was off by 0.33 eV on average (15% of their mean size), and too high in 4. On the same structures the error was 0.34 eV (15%) in HSE06-D3(BJ), 0.43 eV (19%) in rev-vdW-DF2, 0.49 eV (21%) in RPBE. Of 8 differences over 0.3 eV between those cases, r²SCAN+rVV10 had the right sign in 8, and was off by 0.63 eV (39%) on average. Most of the references rest on desorption peaks with an assumed prefactor, and are uncertain by about 15%. The largest misses, on diamond, are each for one mechanism. ", "In 94 random steps of this kind, a second search with two to four times the tries found a path more than 0.1 eV lower, or one with no barrier, in 6, where barriers averaged 1.0 eV. Six slower ones hadn't ended, and neither search can find a mechanism that wasn't among its routes.", "On our structures, mostly of non-metals, VASP's single points repeated 133 of r²SCAN+rVV10's barriers to 0.008 eV on average (1% of their mean size), and 159 reaction energies to 0.012 eV (1%). A finer k-mesh moved such values by under 0.01 eV on average (under 1%), and by 0.17 eV at most.", "Energies are electronic ones, extrapolated to no smearing, with no zero-point, thermal or entropy terms and no spin–orbit coupling. They hold for this slab and coverage, and the slab's size wasn't varied for this case."], "doubts": ["Some of these results are doubtful; see the notes after them."], "reacting_bonds": {"site_and_mechanism": "the two groups join and leave", "bonds_to_form": ["Cl146–H145"], "bonds_to_break": ["Ge15–H145"], "bonds_free_to_break_or_stay": ["Ge11–Cl146"]}, "outcome": "One saddle was found on the path. The path's largest rise is from the surface before the step to the products apart.", "values": [{"quantity": "barrier", "definition": "The energy of the saddle less that of the surface before the step. The path itself starts 0.12 eV above the latter, and no barrier between those two was calculated.", "eV": {"r²SCAN+rVV10": 1.44, "HSE06-D3(BJ)": 1.37, "rev-vdW-DF2": 1.01, "RPBE": 1.06}, "agreement": "The slab's 3 methods with dispersion span 0.43 eV, or 30% of r²SCAN+rVV10's value.", "zero_point_term_to_add_eV": {"r²SCAN+rVV10": -0.07}}, {"quantity": "reverse barrier", "definition": "The energy of the saddle less that of the path's end.", "eV": {"r²SCAN+rVV10": 0.0, "HSE06-D3(BJ)": 0.02, "rev-vdW-DF2": 0.01, "RPBE": 0.03}, "agreement": "The slab's 3 methods with dispersion span 0.02 eV.", "zero_point_term_to_add_eV": {"r²SCAN+rVV10": -0.03}}, {"quantity": "largest rise", "definition": "Each method's own largest rise from one state to a later one, between the reactants and the products, among the states that it calculated. In r²SCAN+rVV10 it's from the surface before the step to the products apart.", "eV": {"r²SCAN+rVV10": 1.86, "HSE06-D3(BJ)": 1.77, "rev-vdW-DF2": 1.36, "RPBE": 1.06}, "agreement": "The slab's 3 methods with dispersion span 0.50 eV, or 27% of r²SCAN+rVV10's value.", "zero_point_term_to_add_eV": {"r²SCAN+rVV10": -0.07}}, {"quantity": "reaction energy", "definition": "The energy of the products apart less that of the surface before the step. It's negative where the step releases energy. The surface after is the lowest of 3 relaxed forms.", "eV": {"r²SCAN+rVV10": 1.86, "HSE06-D3(BJ)": 1.77, "rev-vdW-DF2": 1.36, "RPBE": 1.03}, "agreement": "The slab's 3 methods with dispersion agree on the sign, and span 0.50 eV, or 27% of r²SCAN+rVV10's value. RPBE, without dispersion, has the same sign as r²SCAN+rVV10.", "zero_point_term_to_add_eV": {"r²SCAN+rVV10": -0.07}}, {"quantity": "reaction energy before anything leaves", "definition": "The energy of the path's end less that of the surface before the step.", "eV": {"r²SCAN+rVV10": 1.43, "HSE06-D3(BJ)": 1.34, "rev-vdW-DF2": 0.99, "RPBE": 1.03}, "agreement": "The slab's 3 methods with dispersion agree on the sign, and span 0.44 eV, or 31% of r²SCAN+rVV10's value. RPBE, without dispersion, has the same sign as r²SCAN+rVV10.", "zero_point_term_to_add_eV": {"r²SCAN+rVV10": -0.04}}, {"quantity": "desorption energy of what leaves", "definition": "The energy of the products apart less that of the path's end. It includes the surface's relaxation afterwards, and no barrier to it was searched for.", "eV": {"r²SCAN+rVV10": 0.42, "HSE06-D3(BJ)": 0.42, "rev-vdW-DF2": 0.37, "RPBE": 0.01}, "agreement": "The slab's 3 methods with dispersion agree on the sign, and span 0.05 eV, or 12% of r²SCAN+rVV10's value.", "zero_point_term_to_add_eV": {"r²SCAN+rVV10": -0.03}}], "rate_constants": {"about": "log₁₀ of rates in s⁻¹ over one saddle at one site, by harmonic transition-state theory. Each takes its method's energies, and r²SCAN+rVV10's quantum vibrations of the atoms that the zero-point terms cover, with those under 50 cm⁻¹ raised to that. The spread is that of the methods with dispersion. It isn't the whole error, since tunnelling, other paths, anharmonic motion and the other atoms' entropy are left out. None is given where a barrier is too low for the theory, or from a molecule that the method binds by under 3kT. They haven't been checked against measurements, and aren't rates of growth or etching.", "tables": [{"of": "From the surface before the step over the saddle. The products lie above this saddle, so the whole step can be far slower.", "rates": [{"celsius": 400, "log10_per_second": {"r²SCAN+rVV10": 2.5, "HSE06-D3(BJ)": 3.1, "rev-vdW-DF2": 5.7, "RPBE": 5.4}, "spread_in_decades": 3.2}, {"celsius": 600, "log10_per_second": {"r²SCAN+rVV10": 4.9, "HSE06-D3(BJ)": 5.3, "rev-vdW-DF2": 7.4, "RPBE": 7.1}, "spread_in_decades": 2.5}, {"celsius": 800, "log10_per_second": {"r²SCAN+rVV10": 6.4, "HSE06-D3(BJ)": 6.8, "rev-vdW-DF2": 8.4, "RPBE": 8.2}, "spread_in_decades": 2.0}, {"celsius": 1000, "log10_per_second": {"r²SCAN+rVV10": 7.5, "HSE06-D3(BJ)": 7.8, "rev-vdW-DF2": 9.2, "RPBE": 9.0}, "spread_in_decades": 1.7}]}]}, "notes": ["HSE06-D3(BJ)'s values are less sure, since the program warned of the surface before the step, the saddle, the path's end and the surface after the step (dispersion reference change)."], "states": {"about": "All of these are r²SCAN+rVV10's, unless a key names another method. An atom's number is its place in the cell, and a bonded neighbour is any atom within about 1.3 times the sum of the covalent radii, which at a saddle can be a mere contact. Energies count from the surface before the step, with any arriving gas far away. An imaginary wavenumber is from DFT's curvature along a direction that the optimiser's model gave, so its size is a lower limit. Stiff vibrations are the harmonic ones above 1300 cm⁻¹, of the atoms around the reacting bonds alone. Bader's charges are left out where their basins were doubtful, and on a slab with covalent bonds between like atoms, where their signs can mislead. Löwdin's are on another scale, and are too positive by the electrons that their orbitals miss, as their mean shows. Atoms' moments are Hirshfeld's. A slab's gap and edges are those of the whole thin slab at its k-points, surface states and underside included, so they aren't the material's own. Those points omit Γ, so they can overstate even the slab's gap, and serve only to compare states. Where a molecule has no bound empty level, its LUMO is a state of its box. The dipole is the whole cell's, and is positive where its positive end is on top.", "in_order": [{"state": "the surface before the step", "is": "a minimum", "energy_eV": 0.0, "lengths_Å": {"Cl146–H145": 3.9, "Ge15–H145": 1.53, "Ge11–Cl146": 2.19}, "stiff_vibrations_per_cm": [2089], "bonded_neighbours_Å": {"Ge11": "Cl146 2.19, Si27 2.39, Si23 2.39, Si12 2.45", "Ge15": "H145 1.53, Si27 2.39, Si31 2.39, Si16 2.44", "H145": "Ge15 1.53", "Cl146": "Ge11 2.19"}, "loewdin_charges_e": {"Ge11": 0.26, "Ge15": 0.06, "H145": 0.01, "Cl146": -0.27, "mean of all atoms": 0.04}, "moments_muB": {"cell": 0.0, "Si16": -0.57, "Si12": 0.56}, "gap_eV": {"r²SCAN+rVV10": 0.59, "HSE06-D3(BJ)": 0.96}, "band_edges_from_the_vacuum_eV": {"r²SCAN+rVV10": {"highest_filled": -5.38, "lowest_empty": -4.79}, "HSE06-D3(BJ)": {"highest_filled": -5.54, "lowest_empty": -4.58}}, "dipole_e_Å": -0.42}, {"state": "the path's start", "is": "a minimum", "energy_eV": 0.12, "lengths_Å": {"Cl146–H145": 3.91, "Ge15–H145": 1.53, "Ge11–Cl146": 2.2}}, {"state": "the saddle", "is": "a saddle", "energy_eV": 1.44, "lengths_Å": {"Cl146–H145": 1.43, "Ge15–H145": 2.07, "Ge11–Cl146": 2.58}, "angles_deg": {"Ge15–H145–Cl146": 159, "Ge11–Cl146–H145": 88}, "imaginary_wavenumber_per_cm": 74, "bonded_neighbours_Å": {"Ge11": "Si27 2.39, Si23 2.41, Si12 2.47, Cl146 2.58", "Ge15": "Si16 2.43, Si27 2.44, Si31 2.44", "H145": "Cl146 1.43", "Cl146": "H145 1.43, Ge11 2.58"}, "loewdin_charges_e": {"Ge11": 0.18, "Ge15": -0.21, "H145": 0.19, "Cl146": -0.09, "mean of all atoms": 0.04}, "gap_eV": {"r²SCAN+rVV10": 0.63, "HSE06-D3(BJ)": 1.0}, "dipole_e_Å": -0.27}, {"state": "the path's end", "is": "a minimum", "energy_eV": 1.43, "lengths_Å": {"Cl146–H145": 1.37, "Ge15–H145": 2.22, "Ge11–Cl146": 2.67}, "stiff_vibrations_per_cm": [1775], "bonded_neighbours_Å": {"Ge11": "Si27 2.39, Si23 2.41, Si12 2.46, Cl146 2.67", "Ge15": "Si16 2.43, Si27 2.44, Si31 2.45", "H145": "Cl146 1.37", "Cl146": "H145 1.37, Ge11 2.67"}, "loewdin_charges_e": {"Ge11": 0.18, "Ge15": -0.23, "H145": 0.21, "Cl146": -0.08, "mean of all atoms": 0.04}, "gap_eV": {"r²SCAN+rVV10": 0.63, "HSE06-D3(BJ)": 1.01}, "dipole_e_Å": -0.26}, {"state": "the surface after the step", "is": "a minimum", "bonded_neighbours_Å": {"Ge11": "Si27 2.38, Si23 2.38, Si12 2.41", "Ge15": "Si16 2.45, Si27 2.46, Si31 2.46"}, "loewdin_charges_e": {"Ge11": 0.17, "Ge15": -0.16, "mean of all atoms": 0.04}, "gap_eV": {"r²SCAN+rVV10": 0.61, "HSE06-D3(BJ)": 0.99}, "band_edges_from_the_vacuum_eV": {"r²SCAN+rVV10": {"highest_filled": -5.33, "lowest_empty": -4.73}, "HSE06-D3(BJ)": {"highest_filled": -5.49, "lowest_empty": -4.51}}, "dipole_e_Å": -0.3}, {"state": "the leaving gas", "is": "a molecule of HCl", "lengths_Å": {"Cl146–H145": 1.28}, "stiff_vibrations_per_cm": [2974], "bonded_neighbours_Å": {"H145": "Cl146 1.28", "Cl146": "H145 1.28"}, "loewdin_charges_e": {"H145": 0.28, "Cl146": -0.19, "mean of all atoms": 0.05}, "homo_lumo_gap_eV": {"r²SCAN+rVV10": 7.77, "HSE06-D3(BJ)": 8.29}}]}, "structures": {"about": "Positions in Å of the reacting groups and the atoms that hold them, with the vacuum along +z. The slab is periodic in its plane, so two bonded atoms may be printed a cell apart. The minima and saddles are r²SCAN+rVV10's.", "the path's start": "Ge11 8.48 7.65 14.99; Si12 10.95 7.67 15.32; Ge15 8.37 11.53 15.00; Si16 10.76 11.51 14.55; Si23 7.81 5.67 13.80; Si27 7.76 9.58 13.76; Si31 7.75 13.46 13.74; H145 8.01 11.57 16.48; Cl146 7.46 7.72 16.94", "the saddle": "Ge11 8.59 7.74 14.76; Si12 10.99 7.71 15.34; Ge15 8.29 11.46 15.28; Si16 10.61 11.50 14.54; Si23 7.78 5.66 13.84; Si27 7.82 9.71 13.65; Si31 7.76 13.36 13.83; H145 7.80 9.90 16.54; Cl146 7.57 8.56 16.98", "the path's end": "Ge11 8.61 7.72 14.73; Si12 10.99 7.71 15.33; Ge15 8.29 11.48 15.31; Si16 10.60 11.51 14.54; Si23 7.78 5.65 13.83; Si27 7.82 9.72 13.68; Si31 7.76 13.35 13.82; H145 7.74 9.78 16.63; Cl146 7.52 8.49 17.04"}, "notes_on_the_results": {"doubts": ["A further relaxation, which began with an unpaired electron on each lone dangling bond, lowered the surface before the step by 0.12 eV in r²SCAN+rVV10, and the values use that form. The way to it wasn't calculated, and any other state with two such bonds may be too high by about as much."]}, "run_times": ["relaxations with the learned potential PET-MAD and D3(BJ) (146 atoms): 99 s on 8 vCPUs (AMD EPYC).", "r²SCAN+rVV10 relaxation in our DFT code, with the learned potential PET-MAD choosing the steps, 8 runs (144 to 148 atoms): 56 to 462 s each on 16 vCPUs (AMD EPYC, Intel Xeon).", "r²SCAN+rVV10 single point in our DFT code, with a search for lower electronic states, 11 runs (144 to 146 atoms): 131 to 333 s each on 16 vCPUs (AMD EPYC, Intel Xeon).", "search for the step's paths with the learned potential PET-MAD and D3(BJ) (146 atoms): 2,073 s on 16 vCPUs (AMD EPYC).", "r²SCAN+rVV10 search for saddles and their ends in our DFT code, with the learned potential PET-MAD choosing the steps (146 atoms): 1,226 s on 16 vCPUs (AMD EPYC).", "r²SCAN+rVV10 relaxation of a molecule in our DFT code, with the learned potential PET-MAD choosing the steps (2 atoms): 15 s on 8 vCPUs (AMD EPYC).", "r²SCAN+rVV10 single point of a molecule in our DFT code, with a search for lower electronic states (2 atoms): 13 s on 8 vCPUs (AMD EPYC).", "rev-vdW-DF2 single point of a molecule in our DFT code, with a search for lower electronic states (2 atoms): 18 s on 8 vCPUs (AMD EPYC).", "RPBE single point of a molecule in our DFT code, with a search for lower electronic states (2 atoms): 12 s on 8 vCPUs (AMD EPYC).", "HSE06-D3(BJ) single point of a molecule in our DFT code, with a search for lower electronic states (2 atoms): 10 s on 8 vCPUs (AMD EPYC).", "rev-vdW-DF2 single point in our DFT code, with a search for lower electronic states (146 atoms): 187 s on 16 vCPUs (AMD EPYC).", "RPBE single point in our DFT code, with a search for lower electronic states (146 atoms): 129 s on 16 vCPUs (AMD EPYC).", "HSE06-D3(BJ) single point in our DFT code, with a search for lower electronic states (146 atoms): 646 s on 16 vCPUs (AMD EPYC).", "rev-vdW-DF2 single points on 3 structures in our DFT code, with a search for lower electronic states (146 atoms): 175 s on 16 vCPUs (AMD EPYC).", "RPBE single points on 3 structures in our DFT code, with a search for lower electronic states (146 atoms): 221 s on 16 vCPUs (AMD EPYC).", "HSE06-D3(BJ) single points on 3 structures in our DFT code, with a search for lower electronic states (146 atoms): 62 s on one H200.", "r²SCAN+rVV10 force constants by finite differences in our DFT code, 4 runs (144 to 146 atoms): 404 to 3,811 s each on 16 vCPUs (AMD EPYC, Intel Xeon).", "r²SCAN+rVV10 force constants by finite differences in our DFT code (2 atoms): 38 s on 8 vCPUs (AMD EPYC)."]}